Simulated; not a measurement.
{"formula": "Pd2HfAl", "space_group": "Fm-3m", "property": "relaxed structure and ground state", "method": {"name": "revPBE+D3", "program": "dft", "in_general": "The crystal is relaxed with density functional theory in a plane-wave PAW code, using revPBE+D3, with spin. That is revPBE, a GGA functional, with the D3(BJ) correction for dispersion forces. DFT starts from a learned potential's guess (PET-MAD or PET-OMat) where that lies near the starting structure, and from the starting structure too where the guess goes far. A few collinear magnetic orders are tried wherever a moment survives, and the relaxation keeps the starting symmetry unless such an order lowers it. All this is at 0 K, for perfectly ordered crystals, without zero-point energy, spin–orbit coupling or a Hubbard U."}, "structure": {"cell": {"a": 6.33}, "sites": [["Pd", "8c", 0.25, 0.25, 0.25], ["Hf", "4a", 0, 0, 0], ["Al", "4b", 0.5, 0.5, 0.5]], "relaxed_in": "revPBE+D3", "starting_structure": "a calculated one from the Materials Project", "before_relaxation": {"space_group": "Fm-3m", "cell": {"a": 6.379}, "sites": [["Pd", "8c", 0.25, 0.25, 0.25], ["Hf", "4a", 0, 0, 0], ["Al", "4b", 0.5, 0.5, 0.5]]}}, "values": {"volume_Å3_per_atom": 15.85, "density_g_per_cm3": 10.96, "formation_energy_eV_per_atom": -0.802, "band_gap_eV": 0.0, "magnetic_order": "none"}, "notes_on_the_results": {"notes": ["Relaxed Pd₂HfAl: space group Fm-3m, 4 atoms in the primitive cell, 15.85 Å³ per atom, 10.96 g/cm³", "Neighbours: Pd has 4 Al at 2.74 Å, 4 Hf at 2.74 Å and 6 Pd at 3.16 Å. Hf has 8 Pd at 2.74 Å and 6 Al at 3.16 Å. Al has 8 Pd at 2.74 Å and 6 Hf at 3.16 Å.", "Formation energy: −0.802 eV per atom, from fcc Pd (space group Fm-3m), hcp Hf (space group P6_3/mmc) and fcc Al (space group Fm-3m).", "Magnetism: no moments. No lower state came from starting with parallel spins.", "Band gap (revPBE+D3): none, so it is a metal. The density of states at the Fermi level, averaged over about 0.1 eV, is 0.58 per eV per atom."]}, "run_times": {"this_calculation": ["revPBE+D3 single point, 4 runs (4 atoms): from 4 s to 5 s (both of those: 8×8×8 k-mesh, spin-polarised, light settings) on 4 vCPUs (Intel Xeon), summing to 18 s.", "revPBE+D3 relaxation, 2 runs (4 atoms): 6 s (8×8×8 k-mesh, 5 steps) and 10 s (15×15×15 k-mesh, 4 steps) on 4 vCPUs (Intel Xeon).", "revPBE+D3 single point with band energies (4 atoms, 9×9×9 k-mesh, bands at 132 k-points): 6 s on 4 vCPUs (Intel Xeon).", "s-dftd3, D3 dispersion energies at several volumes (4 atoms): 1 s on 4 vCPUs (Intel Xeon).", "Together these used 2.7 vCPU-minutes."]}}